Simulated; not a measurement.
{"formula": "FeCo4Ga3", "space_group": "P4/mmm", "property": "magnetic moments under pressure", "method": {"name": "r²SCAN, from cells of slightly less and more volume with the shape and atoms relaxed, at 0 K", "program": "dft", "known_error": "In our tests of r²SCAN on three strongly magnetic metals, the net moment's fall with pressure was within 12% of the measured one in two of them, but three times too small in YFe₂, and in 29 crystals whose d ln m/d ln V was 1 or more, another meta-GGA found no magnetic order in half, and typically differed by a factor of two in the rest."}, "notes": ["The remaining notes are on the crystal's structure and ground state.", "r²SCAN puts the magnetic metals Cr, Fe and Co too low in energy beside many of their compounds, so one that has been made can seem unstable, most of all where that element is among its competing phases.", "r²SCAN can give a metal moments that are too large, or that the real one lacks, and can choose the wrong order."], "values": {"log_moment_slope_with_log_volume": 0.91, "hydrostatic_bulk_modulus_GPa": 186}, "structure": {"cell": {"a": 2.886, "c": 11.176}, "sites": [["Fe", "1a", 0, 0, 0], ["Co", "2h", 0.5, 0.5, 0.1212], ["Co", "2h", 0.5, 0.5, 0.3747], ["Ga", "1b", 0, 0, 0.5], ["Ga", "2g", 0, 0, 0.2489]], "relaxed_in": "r²SCAN", "starting_structure": "a calculated one from the Alexandria database"}, "ground_state": {"method": "r²SCAN", "program": "dft", "energy_above_hull_meV_per_atom": 18, "magnetic_order": "antiferromagnetic"}, "notes_on_the_results": {"notes": ["With 2% less and more volume (steps of 0.02 in ln V), and the shape and atoms relaxed, in the same magnetic order, the pressure changes by +3.89 and −3.53 GPa, which is a bulk modulus of 186 GPa. Each 1% of volume changes a by 0.35% and c by 0.31%.", "The integral of the spin density's size, which is 1.05 μB per atom, changes by −1.79% when squeezed and by +1.84% when stretched, so d ln m/d ln V is 0.91."]}, "run_times": {"this_property": ["r²SCAN relaxation in a fixed cell, 7 runs (16 atoms, 576 k-points, spin-polarised): from 20 s (1 step) to 33 s (3 steps) on 16 vCPUs (AMD EPYC), summing to 3.0 min."]}}